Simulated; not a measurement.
{"formula": "K2PdS2", "space_group": "Immm", "property": "band gap under pressure", "method": {"name": "r²SCAN, from cells of slightly less and more volume with the shape and atoms relaxed, at 0 K", "program": "dft", "known_error": "In our tests of r²SCAN on nine mostly stiff crystals without moments, the gap's dE/d ln V was on average 1.0 eV from the measured one and its dE/dP 7 meV per GPa, though a soft crystal's error per GPa can be many times that."}, "notes": ["The remaining notes are on the crystal's structure and ground state.", "The gap in r²SCAN is typically 20 to 30% too narrow, by our tests."], "caution": "Some of these results are doubtful; see the notes after them.", "values": {"gap_slope_with_pressure_meV_per_GPa": 23.2, "gap_slope_with_log_volume_eV": -0.85, "least_direct_gap_slope_with_log_volume_eV": -1.07, "hydrostatic_bulk_modulus_GPa": 36.4}, "structure": {"cell": {"a": 3.614, "b": 7.143, "c": 9.363}, "sites": [["K", "4i", 0, 0, 0.3085], ["Pd", "2b", 0, 0.5, 0.5], ["S", "4g", 0, 0.2172, 0]], "relaxed_in": "r²SCAN", "starting_structure": "a calculated one from the Materials Project"}, "ground_state": {"method": "r²SCAN", "program": "dft", "energy_above_hull_meV_per_atom": 0, "band_gap_eV": 1.3, "magnetic_order": "none"}, "notes_on_the_results": {"notes": ["With 2% less and more volume (steps of 0.02 in ln V), and the shape and atoms relaxed, the pressure changes by +0.76 and −0.69 GPa, which is a bulk modulus of 36.4 GPa. Each 1% of volume changes a by 0.17%, b by 0.38% and c by 0.45%.", "The r²SCAN gap changes by +17 meV when squeezed and by −17 meV when stretched, so dE/d ln V is −0.85 eV and dE/dP is 23.2 meV per GPa.", "The least direct gap changes by +22 meV when squeezed and by −21 meV when stretched, so its dE/d ln V is −1.07 eV and its dE/dP is 29.5 meV per GPa.", "A slope of under 1 eV in the volume is within the method's error, so even its sign is unsure.", "The remaining notes are on the crystal's structure and ground state.", "Learned potentials relaxed some other structures of this formula and put them higher, and DFT didn't calculate them, so one may still be lower."]}, "run_times": {"this_property": ["r²SCAN relaxation in a fixed cell, 6 runs (5 atoms, 320 k-points): from 11 s (1 step) to 15 s (4 steps) on 4 vCPUs (AMD EPYC), summing to 84 s.", "r²SCAN single point with band energies, 3 runs (5 atoms, 80 k-points): from 8 s (bands at 47 k-points) to 9 s (bands at 60 k-points) on 4 vCPUs (AMD EPYC), summing to 26 s.", "Together these used 7.3 vCPU-minutes."]}}